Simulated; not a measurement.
{"material": "amorphous Al₉₄Nb₆ oxide", "family": "amorphous high-κ oxides", "design": {"base": "Al", "second": "Nb", "second_percent": 6, "third": null, "third_percent": 0, "fourth": null, "fourth_percent": 0, "nitrogen": 0}, "nominal_atomic_percent": {"Al": 36.72, "Nb": 2.34, "O": 60.94}, "method": "One cell of this glass, which learned potentials quenched from the melt and DFT then relaxed. One cell's values scatter about the glass's. Springs kept the hot anions from pairing. So fast a quench leaves more disorder than a real glass has, and the composition may really crystallise or unmix. VASP then calculated the cells in r²SCAN+rVV10 at one k-point, without spin. A cell counts as relaxed if no force is over 0.15 eV/Å. A learned potential proposes how the ions follow a strain or a field, and directions in which it slides are pinned. That can leave one cell's modulus a fifth too high. The moduli are Voigt's averages, an upper bound. Neighbours are counted within 1.32 times the cation's usual distance to its three nearest anions, and their means are over the cations. The mean bond length averages each kind of bond's median. The formation energy is from the elements' crystals and molecules, whose runs had their own cutoff and k-meshes, with no correction. The electrons' responses are plain r²SCAN's. The spectrum is of independent electrons on a finer mesh, with the empty bands raised by HSE06's shift. Tauc's line is fitted where α is 30,000 to 200,000 per cm, and no gap is given where it ends well below the cells' lowest transitions. The index is at 633 nm, from ε∞ in a finite field, with that spectrum's dispersion.", "check_against_measurements": {"summary": "Against measurements on dense films and bulk glasses of oxides and oxynitrides, this method's mean error, and its root-mean-square error in a change, were: density 1% low and 5% (45 cases); Young's modulus 18% low and 21% (29 cases); index 1% high and 3% (34 cases); dielectric constant κ 3% low and 37% (76 cases); Tauc gap 13% low and 23% (31 cases, and 1 with no value). Over amorphous materials of all sorts, they were 1% high and 2% for 50 bond lengths, and 1% high and 13% for 53 coordination numbers. No formation energy or thermal conductivity was compared.", "properties": {"density": {"bar": "met", "least_change_taken_as_resolved": "12%"}, "Young's modulus": {"bar": "missed, with an error in a change of 21% (23% among films), against a bar of 11% and 64% for predicting no change", "least_change_taken_as_resolved": "26%"}, "refractive index": {"bar": "missed, with an error in a change of 4.1% among films, against a bar of 3.5% and 19% for predicting no change", "least_change_taken_as_resolved": "7%"}, "dielectric constant κ": {"bar": "missed, with an error in a change of 37% (45% among films), against a bar of 15% and 90% for predicting no change", "least_change_taken_as_resolved": "57%"}, "Tauc gap": {"bar": "missed, with an error in a change of 23%, against a bar of 9% and 39% for predicting no change", "least_change_taken_as_resolved": "26%"}, "mean bond length": {"bar": "missed, with an error in a change of 2.7% among films, against a bar of 2% and 22% for predicting no change", "least_change_taken_as_resolved": "4%"}, "mean coordination number": {"bar": "missed, with an error in a change of 13% (15% among films), against a bar of 10% and 69% for predicting no change", "least_change_taken_as_resolved": "17%"}}}, "atoms_in_the_cell": {"Al": 36, "Nb": 2, "O": 59}, "density_g_per_cm3": 3.288, "youngs_modulus_gpa": 166.221, "mean_coordination": 4.632, "mean_bond_length_angstrom": 1.821, "formation_energy_ev_per_atom": -3.208, "static_dielectric_constant": 8.479, "refractive_index": 1.711, "tauc_gap_ev": 4.759, "bulk_modulus_gpa": 130.911, "shear_modulus_gpa": 64.508, "electronic_dielectric_constant": 2.873, "hse06_gap_between_levels_at_gamma_ev": 4.382, "failures": [], "structure_from_the_learned_potential": {"cubic_cell_side_angstrom": 10.206, "positions_angstrom": {"Al": [[3.698, 6.614, 4.809], [3.79, 9.357, 2.436], [8.175, 5.619, 5.48], [0.831, 6.849, 6.19], [5.326, 6.732, 1.518], [9.402, 0.601, 7.757], [8.753, 4.355, 9.726], [0.762, 8.869, 9.676], [3.256, 4.65, 7.56], [1.535, 1.938, 8.488], [0.68, 5.89, 9.2], [8.325, 9.747, 5.053], [6.295, 0.842, 7.026], [6.0, 8.428, 8.956], [0.765, 9.102, 2.821], [6.398, 4.03, 7.416], [6.793, 9.41, 1.74], [7.919, 2.675, 5.194], [8.252, 2.067, 2.092], [0.11, 1.067, 0.704], [7.149, 1.02, 9.789], [1.468, 4.299, 4.152], [5.679, 9.023, 4.654], [3.416, 10.006, 8.087], [8.208, 7.437, 0.191], [0.38, 3.682, 6.706], [3.152, 7.173, 9.42], [0.313, 1.459, 4.137], [5.485, 6.771, 6.911], [5.541, 3.892, 9.973], [8.822, 4.57, 2.754], [8.877, 7.924, 7.539], [2.038, 3.429, 1.095], [8.625, 7.655, 3.359], [2.575, 9.521, 5.132], [4.099, 1.594, 0.214]], "Nb": [[4.324, 4.333, 2.712], [1.605, 6.426, 1.937]], "O": [[0.029, 2.065, 7.413], [3.795, 3.332, 0.667], [1.118, 5.164, 5.794], [2.584, 0.09, 6.634], [2.394, 8.257, 2.554], [7.976, 3.195, 3.519], [0.585, 9.654, 1.14], [8.801, 4.026, 5.947], [2.418, 5.813, 8.567], [1.485, 0.13, 3.983], [10.035, 4.458, 8.449], [2.109, 3.342, 7.501], [7.044, 7.772, 7.643], [2.658, 5.64, 3.629], [5.675, 4.878, 1.252], [5.781, 2.087, 10.044], [5.348, 8.494, 2.222], [8.523, 3.774, 1.202], [3.639, 6.66, 0.873], [2.585, 8.837, 9.114], [6.67, 5.473, 6.434], [1.172, 2.341, 0.079], [2.172, 7.732, 5.348], [9.201, 6.954, 5.934], [6.517, 9.655, 10.195], [7.177, 4.058, 9.013], [4.941, 7.73, 5.544], [7.278, 8.408, 4.269], [3.731, 0.471, 1.398], [0.122, 7.319, 2.595], [10.012, 1.678, 2.439], [4.088, 9.684, 4.167], [9.15, 6.015, 10.144], [2.489, 3.39, 2.801], [1.412, 4.981, 0.646], [6.535, 2.562, 6.429], [0.885, 2.867, 4.973], [4.933, 6.143, 3.286], [9.536, 9.122, 3.889], [7.126, 0.745, 2.406], [1.237, 7.264, 0.15], [0.329, 4.878, 2.94], [0.407, 7.249, 7.88], [5.137, 3.322, 3.807], [9.061, 8.534, 9.295], [8.065, 8.175, 1.766], [9.144, 9.456, 6.663], [4.645, 7.367, 8.407], [8.624, 1.427, 0.354], [6.439, 7.146, 0.078], [0.476, 0.32, 8.989], [3.187, 1.325, 8.947], [6.583, 0.085, 5.523], [7.679, 0.912, 8.125], [8.929, 1.242, 5.014], [4.009, 5.579, 6.247], [8.163, 5.921, 3.698], [5.205, 9.985, 7.96], [4.837, 4.176, 8.314]]}}, "structure_relaxed_by_dft": {"cubic_cell_side_angstrom": 10.199, "positions_angstrom": {"Al": [[3.71, 6.606, 4.796], [3.788, 9.355, 2.436], [8.166, 5.621, 5.475], [0.834, 6.846, 6.182], [5.326, 6.724, 1.523], [9.392, 0.601, 7.755], [8.747, 4.351, 9.717], [0.763, 8.86, 9.67], [3.252, 4.647, 7.549], [1.537, 1.934, 8.469], [0.679, 5.879, 9.196], [8.32, 9.744, 5.055], [6.279, 0.852, 7.027], [5.997, 8.418, 8.952], [0.768, 9.096, 2.819], [6.391, 4.031, 7.41], [6.784, 9.407, 1.742], [7.913, 2.677, 5.19], [8.248, 2.072, 2.085], [0.112, 1.064, 0.692], [7.142, 1.021, 9.783], [1.468, 4.293, 4.152], [5.677, 9.025, 4.664], [3.413, 9.993, 8.085], [8.202, 7.431, 0.192], [0.38, 3.678, 6.698], [3.147, 7.16, 9.425], [0.31, 1.456, 4.131], [5.474, 6.76, 6.91], [5.539, 3.896, 9.967], [8.811, 4.575, 2.745], [8.87, 7.916, 7.535], [2.032, 3.414, 1.099], [8.619, 7.66, 3.355], [2.572, 9.519, 5.128], [4.098, 1.598, 0.208]], "Nb": [[4.312, 4.327, 2.707], [1.599, 6.411, 1.939]], "O": [[0.026, 2.06, 7.404], [3.793, 3.331, 0.678], [1.12, 5.163, 5.786], [2.567, 0.081, 6.639], [2.394, 8.252, 2.551], [7.976, 3.199, 3.516], [0.584, 9.646, 1.138], [8.799, 4.03, 5.941], [2.417, 5.803, 8.565], [1.49, 0.134, 3.974], [10.028, 4.451, 8.442], [2.109, 3.338, 7.489], [7.043, 7.755, 7.645], [2.668, 5.622, 3.618], [5.673, 4.874, 1.257], [5.778, 2.092, 10.035], [5.337, 8.486, 2.208], [8.52, 3.771, 1.199], [3.632, 6.639, 0.884], [2.586, 8.828, 9.118], [6.66, 5.47, 6.423], [1.175, 2.334, 0.069], [2.172, 7.727, 5.331], [9.198, 6.952, 5.925], [6.51, 9.649, 10.186], [7.17, 4.065, 9.005], [4.943, 7.725, 5.543], [7.27, 8.417, 4.255], [3.73, 0.475, 1.394], [0.122, 7.323, 2.586], [10.009, 1.678, 2.432], [4.086, 9.677, 4.165], [9.149, 6.01, 10.144], [2.479, 3.378, 2.804], [1.403, 4.965, 0.646], [6.533, 2.564, 6.423], [0.88, 2.863, 4.968], [4.937, 6.143, 3.292], [9.538, 9.118, 3.897], [7.114, 0.757, 2.396], [1.241, 7.254, 0.15], [0.331, 4.886, 2.939], [0.404, 7.235, 7.875], [5.125, 3.319, 3.815], [9.06, 8.526, 9.292], [8.063, 8.18, 1.761], [9.135, 9.449, 6.663], [4.642, 7.352, 8.409], [8.62, 1.425, 0.351], [6.435, 7.138, 0.086], [0.475, 0.317, 8.984], [3.189, 1.322, 8.935], [6.58, 0.088, 5.53], [7.669, 0.915, 8.119], [8.922, 1.244, 5.005], [4.003, 5.577, 6.24], [8.162, 5.927, 3.692], [5.2, 9.971, 7.956], [4.828, 4.177, 8.31]]}}, "run_times": ["melt and quench on the learned potential PET-MAD-S 1.6 (with VASP's single points, to correct its pressure), 6 runs (97 to 103 atoms): 5,702 to 8,240 s each on 4 vCPUs (AMD EPYC).", "r²SCAN+rVV10 relaxation in VASP, 6 runs (97 to 103 atoms): 170 to 728 s each on 16 vCPUs (AMD EPYC, Intel Xeon).", "r²SCAN response to a field in VASP, 4 runs (97 to 103 atoms): 521 to 1,518 s each on 16 vCPUs (AMD EPYC, Intel Xeon).", "r²SCAN+rVV10 force constants in VASP, 4 runs (97 to 103 atoms): 473 to 520 s each on 16 vCPUs (AMD EPYC, Intel Xeon).", "r²SCAN+rVV10 elastic constants in VASP, 6 runs (97 to 103 atoms): 620 to 890 s each on 16 vCPUs (AMD EPYC, Intel Xeon).", "HSE06 levels in VASP, 4 runs (97 to 103 atoms): 73 to 123 s each on 16 vCPUs (AMD EPYC, Intel Xeon).", "r²SCAN optical spectrum in VASP, 4 runs (97 to 103 atoms): 399 to 665 s each on 16 vCPUs (AMD EPYC, Intel Xeon)."]}